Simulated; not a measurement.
{"formula": "Sc3HfAl8", "space_group": "R3m", "property": "orbital make-up of the electronic states", "method": {"name": "r²SCAN, with Löwdin's projections of the states", "program": "our DFT code", "known_error": "In our tests on 61 crystals, our DFT code and VASP agreed within 0.05 eV on a centre and 1 point on a share nine times in ten, but another choice of orbitals often changes a share by 10 to 60% of itself, and typically moves a centre by 0.1 eV, or by 0.3 for an early metal's d and 0.7 for a metal's p."}, "notes": ["Our DFT code projects the states on free atoms' orbitals, made orthogonal by Löwdin's method, and our own script averages over energy, so counts and shares are approximate.", "A shell's centre is the mean energy of the middle 80% of its filled states, over all its element's atoms, and its marks are the means around their 10% and 90% points. Its count includes its share of the bonds, so a formally empty shell has one too.", "Energies are from the Fermi level, and states are counted down to −17 eV. A shell may have gaps between its marks, so its centre is a mean and needn't be a level. Weight in a distant band can pull a mark far out, and the centre too.", "Densities of states are of both spins, and are converged to about 5%, except beside narrow peaks and in dips. Those at the Fermi level are averaged over about 0.1 eV, so beside a steep edge they take in its tail.", "The rest of the states lies in shells that aren't named, such as most elements' outer s, or in no orbital, as between the atoms. Most metals' empty p shells aren't projected on, so their neighbours' counts and shares take in part of that weight.", "The d shell of Sc is wide enough to take in part of the neighbours' states, so its weight in the filled states and at the Fermi level can be too high.", "These states are calculated without spin–orbit coupling, which would split Hf 5d."], "structure": {"cell": {"a": 5.316, "c": 26.062}, "sites": [["Sc", "3a", 0, 0, 0], ["Sc", "3a", 0, 0, 0.125], ["Sc", "3a", 0, 0, 0.5007], ["Hf", "3a", 0, 0, 0.6252], ["Al", "3a", 0, 0, 0.3127], ["Al", "3a", 0, 0, 0.8127], ["Al", "9b", 0.1671, 0.8329, 0.3953], ["Al", "9b", 0.1665, 0.8335, 0.8969]], "relaxed_in": "r²SCAN", "starting_structure": "a calculated one from the Alexandria database"}, "values": {"filled_shells": {"Sc 3d": {"electrons_per_atom": 1.9, "centre_eV": -1.47, "lower_mark_eV": -4.6, "upper_mark_eV": -0.2}, "Hf 5d": {"electrons_per_atom": 3.2, "centre_eV": -1.76, "lower_mark_eV": -5.0, "upper_mark_eV": -0.3}, "Al 3p": {"electrons_per_atom": 2.4, "centre_eV": -3.54, "lower_mark_eV": -7.7, "upper_mark_eV": -0.8}}, "states_at_the_fermi_level_per_eV_per_atom": 0.39, "mean_states_per_eV_per_atom_in_ranges_from_the_fermi_level": {"−1.5 to 0 eV": 0.54, "−0.3 to 0 eV": 0.53, "0 to 0.3 eV": 0.33, "0 to 1.5 eV": 0.51}, "shares_at_the_fermi_level_percent": {"Sc 3d": 47, "Al 3p": 23, "Hf 5d": 17, "the rest": 13}, "states_at_the_fermi_level_per_eV_per_atom_of_its_element": {"Sc 3d": 0.73, "Hf 5d": 0.78, "Al 3p": 0.13}}, "ground_state": {"method": "r²SCAN", "program": "our DFT code", "energy_above_hull_meV_per_atom": 2, "magnetic_order": "none"}, "notes_on_the_results": {"notes": ["Within 1.5 eV of the Fermi level the density of states, per eV and atom and averaged over about 0.1 eV, is highest (0.86) at +1.30 eV. Within 1.5 eV of the Fermi level it is lowest (0.27) at +0.35 eV."]}, "run_times": {"this_property": ["Our DFT code, r²SCAN single point with density of states (12 atoms, 8×8×8 k-mesh, 15×15×15 k-mesh for the density of states): 43 s on 16 vCPUs (AMD EPYC)."]}}